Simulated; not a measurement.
{"conductor": "W (bcc)", "boundary": "Σ3 (111)[1-10] symmetric tilt boundary", "disorientation_deg": 60.0, "guest": "Cl", "series": ["The resistance that guests add to the Σ3 (111)[1-10] symmetric tilt boundary of W (bcc)", "The resistance that Cl adds to conductors' grain boundaries"], "method": "Landauer transmission at zero bias between two semi-infinite perfect crystals, from plane-wave PAW DFT in our DFT code, in r²SCAN, PBEsol, LAK (the meta-GGA of Lebeda, Aschebrock and Kümmel) and PBEsol+SOC (with spin–orbit coupling), all on one structure. The junction's potential comes from a slab of 54 atoms, with about 15 Å or more of each crystal, k-points that span 38 Å or more, a Gaussian smearing of 0.1 eV and no search for lower electronic states. Each crystal's potential comes from a bulk run of its own. The plane waves fade out smoothly around 360 eV in r²SCAN, 390 eV in PBEsol, 570 eV in LAK and 390 eV in PBEsol+SOC. The conductance per area, G, is averaged over the electrons' energies at 300 K, with the atoms at rest, and is summed over 1,361 inequivalent k-points in r²SCAN, which the program refined. With G₁ and G₂ the perfect crystals' ballistic conductances, the specific resistance is 1/G − (1/G₁ + 1/G₂)/2, a formula that takes the arriving electrons' directions to be randomised. 1 fΩ m² is 10⁻¹⁵ Ω m². Those sizes and methods are of the cell with 5.75 guests per nm². The clean boundary has the same cutoffs, in its own repeat.", "structure_found_by": "The clean boundary is flat, ordered and at 0 K. 3,312 trials on interatomic potentials, ranked by the learned potential PET-MAD, proposed its forms. r²SCAN relaxed the best in a periodic bicrystal, whose boundaries are about 14 Å apart, and this is the lowest that ended soundly, or the simplest that ties with it. It was then set between two perfect crystals at r²SCAN's lattice, which were held at the offset of that bicrystal's grains, and r²SCAN relaxed the 20 Å between them again, in a slab with about 7 Å or more of each. At 1.44 guests per nm², a learned potential proposed the guest's sites, r²SCAN relaxed 6 of them, and the lowest sound one was taken. Each denser cell starts from that site in a smaller repeat, with no new search, so it needn't be the lowest form at its coverage, and whether it would form wasn't calculated. Every cell was relaxed as a bicrystal with guests at one of its two boundaries, whose grains could part and slide, and then between perfect crystals as the clean one was. The guests are an ordered array, and not a random one. The dilute guest had no moment over 0.1 μB, so no cell has spin.", "tests": "On 15 ordered grain boundaries in 11 conductors, 25 Å of each crystal in the slab changed the resistance by at most 0.5%. Relaxing a region about 10 Å thicker around each of those boundaries changed its resistance by at most 2%. As a second code, SIESTA with TBtrans repeated 200 of our smaller ordered boundaries in PBEsol, on the same structures and by the same formula. Of those, 95 had a guest, and 183 were drawn at random. It gave no result on 2 more. Our DFT code's whole resistance differed from SIESTA's by a median 1.3%, and by at most 20%. In seven null tests, in which the guest was the host's own atom in a shaken supercell, the resistance came within 1.5% of the clean boundary's, and our margin for a real change is twice that. Without the refined run, what the guests add in the main method moved by a median 0.2% of the clean boundary's resistance, and by at most 3%, in 51 cells of 19 cases. A null test at copper's coherent twin was then 3.6% off, so without that run the margin is 7% at a boundary that reflects under a tenth.", "lab_check": "We found no usable measurement of what a known amount of an impurity adds to a boundary's resistance. On elemental metals' clean boundaries this method missed its lab check, as in earlier studies, since real polycrystals resisted up to several times as much.", "the_dilute_site": {"about": "In r²SCAN, PBEsol and RPBE, on r²SCAN's structures, scaled to each method's lattice, at a fixed length and at 0 K. A negative energy favours the boundary over the guest's lowest site in the bulk. In 20 tests, twice the area moved such an energy by about 0.04 eV on average (3 to 6% of the mean size), and by 0.2 eV at most. The lab check above isn't of these energies.", "sort": "an added atom", "distance_from_the_boundary's_plane_A": 0.0, "segregation_energy_eV": {"r²SCAN": -2.49, "PBEsol": -2.16, "RPBE": -2.0}}, "by_coverage": [{"guests_per_nm2": 1.44, "guests'_spacing_along_their_rows_and_between_those_A": [9.0, 7.7], "doubts": ["Some of these results are doubtful; see the notes after them."], "results": {"r²SCAN": {"specific_resistance_fOhm_m2": 1.24, "conductance_per_fOhm_m2": 0.4123, "perfect_crystal's_ballistic_conductance_per_fOhm_m2": 0.846, "percent_of_channels_reflected": 51.3, "program's_estimate_of_the_k_sum's_error_in_the_conductance_percent": 0.8}, "PBEsol": {"specific_resistance_fOhm_m2": 1.17, "conductance_per_fOhm_m2": 0.4459, "perfect_crystal's_ballistic_conductance_per_fOhm_m2": 0.929, "percent_of_channels_reflected": 52.0, "program's_estimate_of_the_k_sum's_error_in_the_conductance_percent": 0.8}, "LAK": {"specific_resistance_fOhm_m2": 1.44, "conductance_per_fOhm_m2": 0.3576, "perfect_crystal's_ballistic_conductance_per_fOhm_m2": 0.737, "percent_of_channels_reflected": 51.5, "program's_estimate_of_the_k_sum's_error_in_the_conductance_percent": 0.5}, "PBEsol+SOC": {"specific_resistance_fOhm_m2": 1.29, "conductance_per_fOhm_m2": 0.3917, "perfect_crystal's_ballistic_conductance_per_fOhm_m2": 0.79, "percent_of_channels_reflected": 50.4, "program's_estimate_of_the_k_sum's_error_in_the_conductance_percent": 0.9}}, "clean_boundary's_specific_resistance_fOhm_m2": {"r²SCAN": 1.47, "PBEsol": 1.41, "LAK": 1.67, "PBEsol+SOC": 1.44}, "added_resistance_fOhm_m2": {"r²SCAN": -0.23, "PBEsol": -0.25, "LAK": -0.24, "PBEsol+SOC": -0.16}, "added_as_percent_of_the_clean": {"r²SCAN": -15, "PBEsol": -17, "LAK": -14, "PBEsol+SOC": -11}, "agreement": "All 4 methods with a value have it lower the resistance, by 11% to 17%.", "in_r²SCAN": {"guest's_neighbours_within_1.25_times_its_shortest_bonds_A": {"W": [2.28, 2.28, 2.42, 2.42, 2.45, 2.45]}, "widening_over_the_clean_boundary_A": 0.13, "grains'_slide_from_the_start_A": 0.0, "largest_change_in_a_distance_under_3.5_A_from_the_start_A": 0.02, "guest's_Bader_charge_e": -1.01}, "notes_on_the_results": {"doubts": ["In r²SCAN and PBEsol and LAK and PBEsol+SOC this cell or the clean one lacks the second, refined self-consistent run, so their difference is less sure."]}}, {"guests_per_nm2": 2.87, "guests'_spacing_along_their_rows_and_between_those_A": [4.5, 7.8], "doubts": ["Some of these results are doubtful; see the notes after them."], "results": {"r²SCAN": {"specific_resistance_fOhm_m2": 1.26, "conductance_per_fOhm_m2": 0.4098, "perfect_crystal's_ballistic_conductance_per_fOhm_m2": 0.845, "percent_of_channels_reflected": 51.5, "program's_estimate_of_the_k_sum's_error_in_the_conductance_percent": 0.7}, "PBEsol": {"specific_resistance_fOhm_m2": 1.2, "conductance_per_fOhm_m2": 0.4389, "perfect_crystal's_ballistic_conductance_per_fOhm_m2": 0.93, "percent_of_channels_reflected": 52.8, "program's_estimate_of_the_k_sum's_error_in_the_conductance_percent": 0.8}, "LAK": {"specific_resistance_fOhm_m2": 1.35, "conductance_per_fOhm_m2": 0.3697, "perfect_crystal's_ballistic_conductance_per_fOhm_m2": 0.737, "percent_of_channels_reflected": 49.8, "program's_estimate_of_the_k_sum's_error_in_the_conductance_percent": 0.6}, "PBEsol+SOC": {"specific_resistance_fOhm_m2": 1.38, "conductance_per_fOhm_m2": 0.3776, "perfect_crystal's_ballistic_conductance_per_fOhm_m2": 0.791, "percent_of_channels_reflected": 52.3, "program's_estimate_of_the_k_sum's_error_in_the_conductance_percent": 0.8}}, "clean_boundary's_specific_resistance_fOhm_m2": {"r²SCAN": 1.47, "PBEsol": 1.41, "LAK": 1.67, "PBEsol+SOC": 1.44}, "added_resistance_fOhm_m2": {"r²SCAN": -0.21, "PBEsol": -0.21, "LAK": -0.33, "PBEsol+SOC": -0.06}, "added_as_percent_of_the_clean": {"r²SCAN": -15, "PBEsol": -15, "LAK": -20, "PBEsol+SOC": -4}, "agreement": "All 4 methods with a value have it lower the resistance, by 4% to 20%.", "in_r²SCAN": {"guest's_neighbours_within_1.25_times_its_shortest_bonds_A": {"W": [2.33, 2.34, 2.34, 2.42, 2.43, 2.76]}, "widening_over_the_clean_boundary_A": 0.3, "grains'_slide_from_the_start_A": 0.01, "largest_change_in_a_distance_under_3.5_A_from_the_start_A": 0.62, "guest's_Bader_charge_e": -0.98}, "notes_on_the_results": {"doubts": ["From its start at the searched site the grains slid by 0.0 Å, and neighbours' distances changed by up to 0.6 Å. So the boundary has changed its form, and the added resistance includes that.", "The methods differ by more than twofold on what the guest adds, so its size is unsettled.", "In r²SCAN and PBEsol and LAK and PBEsol+SOC this cell or the clean one lacks the second, refined self-consistent run, so their difference is less sure.", "An atom moved by 0.4 Å in the last relaxation, so this form differs from the bicrystal's."]}}, {"guests_per_nm2": 5.75, "guests'_spacing_along_their_rows_and_between_those_A": [4.5, 3.9], "doubts": ["Some of these results are doubtful; see the notes after them."], "results": {"r²SCAN": {"specific_resistance_fOhm_m2": 1.73, "conductance_per_fOhm_m2": 0.3437, "perfect_crystal's_ballistic_conductance_per_fOhm_m2": 0.845, "percent_of_channels_reflected": 59.3, "program's_estimate_of_the_k_sum's_error_in_the_conductance_percent": 0.8}, "PBEsol": {"specific_resistance_fOhm_m2": 1.57, "conductance_per_fOhm_m2": 0.3783, "perfect_crystal's_ballistic_conductance_per_fOhm_m2": 0.929, "percent_of_channels_reflected": 59.3, "program's_estimate_of_the_k_sum's_error_in_the_conductance_percent": 0.9}, "LAK": {"specific_resistance_fOhm_m2": 1.82, "conductance_per_fOhm_m2": 0.3147, "perfect_crystal's_ballistic_conductance_per_fOhm_m2": 0.737, "percent_of_channels_reflected": 57.3, "program's_estimate_of_the_k_sum's_error_in_the_conductance_percent": 0.7}, "PBEsol+SOC": {"specific_resistance_fOhm_m2": 1.78, "conductance_per_fOhm_m2": 0.3287, "perfect_crystal's_ballistic_conductance_per_fOhm_m2": 0.792, "percent_of_channels_reflected": 58.5, "program's_estimate_of_the_k_sum's_error_in_the_conductance_percent": 0.8}}, "clean_boundary's_specific_resistance_fOhm_m2": {"r²SCAN": 1.47, "PBEsol": 1.41, "LAK": 1.67, "PBEsol+SOC": 1.44}, "added_resistance_fOhm_m2": {"r²SCAN": 0.26, "PBEsol": 0.16, "LAK": 0.15, "PBEsol+SOC": 0.34}, "added_as_percent_of_the_clean": {"r²SCAN": 17, "PBEsol": 11, "LAK": 9, "PBEsol+SOC": 23}, "agreement": "All 4 methods with a value have it raise the resistance, by 9% to 23%.", "in_r²SCAN": {"guest's_neighbours_within_1.25_times_its_shortest_bonds_A": {"W": [2.35, 2.36, 2.4, 2.4, 2.47, 2.59]}, "widening_over_the_clean_boundary_A": 0.51, "grains'_slide_from_the_start_A": 0.21, "largest_change_in_a_distance_under_3.5_A_from_the_start_A": 0.56, "guest's_Bader_charge_e": -0.97}, "notes_on_the_results": {"doubts": ["The methods differ by more than twofold on what the guest adds, so its size is unsettled.", "In r²SCAN and PBEsol and LAK and PBEsol+SOC this cell or the clean one lacks the second, refined self-consistent run, so their difference is less sure."]}}], "the_boundary": {"about": "In r²SCAN, for the clean boundary in the periodic bicrystal. A bond joins atoms within 3.83 Å. An atom is disturbed if its neighbours lie, as a root mean square, over a tenth of the shortest bond from their places in either grain.", "lattice_constants_A": [3.169, 3.169, 3.169], "energy_J_m2": 2.584, "excess_volume_A3_per_A2": 0.36, "repeat's_area_A2": 17.4, "the_boundary's_plane_is": "a mirror", "disturbed_atoms_per_nm2": 28.7, "net_bonds_missing_per_nm2": 23.0, "shortest_distances_A": {"bicrystal": {"W–W": 2.49}, "bulk": {"W–W": 2.74}}}, "structure_at_5.75_guests_per_nm2": {"guest's_place_among_the_atoms_between_counted_from_0": 10, "repeat_in_the_plane_A": [[4.4816, 0.0, 0.0], [2.2408, 3.8812, 0.0]], "lower_crystal": {"fills_the_heights_below_A": 4.291, "vectors_A": [[2.2408, -3.8812, 0.0], [4.4816, 0.0, 0.0], [2.2408, -1.2937, 0.9148]], "atoms_A": [["W", 2.239, 1.296, 7.493]]}, "atoms_between_A": [["W", 2.238, 1.296, 4.748], ["W", -0.004, 0.003, 5.664], ["W", 4.477, 2.591, 6.566], ["W", 2.236, 1.298, 7.496], ["W", 4.474, 0.006, 8.408], ["W", 4.474, 2.593, 9.323], ["W", 2.231, 1.301, 10.236], ["W", -0.002, 0.003, 11.209], ["W", 4.453, 2.605, 12.006], ["W", 2.336, 1.241, 12.907], ["Cl", 5.138, 2.213, 14.226], ["W", 2.399, 3.794, 14.68], ["W", 2.458, 1.173, 15.766], ["W", 4.637, 2.502, 16.629], ["W", 2.428, 3.778, 17.502], ["W", 2.419, 1.195, 18.451], ["W", 4.663, 2.487, 19.35], ["W", 2.418, 3.783, 20.265], ["W", 2.419, 1.195, 21.182], ["W", 4.66, 2.489, 22.109], ["W", 2.419, 3.782, 23.01], ["W", 2.418, 1.196, 23.934]], "upper_crystal": {"fills_the_heights_above_A": 24.386, "vectors_A": [[-2.2408, 3.8812, 0.0], [-4.4816, 0.0, 0.0], [-2.2408, 1.2937, 0.9148]], "atoms_A": [["W", 2.418, 1.195, 21.184]]}}, "run_times": ["r²SCAN relaxation between two leads, in our DFT code, 2 runs (37 to 38 atoms): 25 to 122 s each on 16 vCPUs (AMD EPYC, Intel Xeon 6975P-C).", "r²SCAN relaxation of a bicrystal and its third vector, in our DFT code, 2 runs (120 to 121 atoms): 61 to 265 s each on 32 vCPUs (AMD EPYC 9755, Intel Xeon).", "r²SCAN relaxation between two leads, in our DFT code, 2 runs (75 to 149 atoms): 294 to 1,110 s each on 32 vCPUs (Intel Xeon).", "r²SCAN transmission in our DFT code, 2 runs (107 to 213 atoms): 2,982 to 4,901 s each on 32 vCPUs (AMD EPYC, Intel Xeon).", "PBEsol transmission in our DFT code, 2 runs (107 to 213 atoms): 1,354 to 11,534 s each on 32 vCPUs (AMD EPYC, Intel Xeon).", "LAK transmission in our DFT code, 2 runs (107 to 213 atoms): 1,770 to 9,892 s each on 32 vCPUs (AMD EPYC).", "PBEsol+SOC transmission in our DFT code, 2 runs (107 to 213 atoms): 675 to 2,851 s each on one H100.", "r²SCAN transmission in our DFT code, 2 runs (53 to 54 atoms): 416 to 1,773 s each on 16 vCPUs (Intel Xeon).", "PBEsol transmission in our DFT code, 2 runs (53 to 54 atoms): 172 to 840 s each on 16 vCPUs (AMD EPYC).", "LAK transmission in our DFT code, 2 runs (53 to 54 atoms): 334 to 5,954 s each on 16 vCPUs (Intel Xeon).", "PBEsol+SOC transmission in our DFT code, 2 runs (53 to 54 atoms): 510 to 2,394 s each on 32 vCPUs (AMD EPYC, Intel Xeon).", "r²SCAN relaxation of a bicrystal and its third vector, in our DFT code, 4 runs (30 to 61 atoms): 9 to 475 s each on 16 vCPUs (AMD EPYC, Intel Xeon)."]}